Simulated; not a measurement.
{"formula": "Ni5Pt6Ge", "space_group": "Immm", "property": "magnetic ground state among collinear orders", "method": {"name": "r²SCAN", "program": "dft", "known_error": "On metals of V to Ni other than oxides and halides in our tests, it told rightly whether a magnet has a net moment or is an antiferromagnet in 82 of 96, made strong magnets' net moments 14% too large on average, and gave moments to 13 of 22 that have no magnetic order. Its competing phases and elements may have used any of our builds. Put on one zero, their energies agreed within 0.13 meV per atom in nine of ten, but about one magnetic run in fifty ended in another state."}, "notes": ["The moments are spins alone, and a site's is that within a sphere whose radius is about 0.4 of its atom's shortest bond.", "A label such as Ni1 counts that element's sites, in the structure's order.", "The values with spin–orbit coupling rest on a further run, with no atom moved and the spins started along c. All the others leave it out.", "Moments that are too large can reverse the polarisation's sign, as they do in iron.", "In our tests r²SCAN made most magnetic metals' net moments too large, a few by over half. A weak moment can be several times too large, and even a large one may not be real."], "caution": "Some of these results are doubtful; see the notes after them.", "structure": {"cell": {"a": 3.896, "b": 7.084, "c": 11.635}, "sites": [["Ni", "2a", 0, 0, 0], ["Ni", "4i", 0, 0, 0.327], ["Ni", "4j", 0.5, 0, 0.1646], ["Pt", "4h", 0, 0.2497, 0.5], ["Pt", "8l", 0, 0.252, 0.1674], ["Ge", "2d", 0.5, 0, 0.5]], "relaxed_in": "r²SCAN", "starting_structure": "a calculated one from the Alexandria database"}, "values": {"magnetic_order": "ferromagnetic", "kind_of_order_is_decided_in_this_method": true, "net_moment_μB_per_formula_unit": 5.84, "magnetisation_T": 0.42, "site_moments_μB": {"Ni1": 1.0, "Ni2": 0.9, "Ni3": 0.92, "Pt1": 0.25, "Pt2": 0.28}, "spin_polarisation_at_fermi_level_percent": -64, "with_spin_orbit": {"sizes_of_spin_moments_μB": {"Ni": {"from": 0.88, "to": 0.99}, "Pt": 0.27}, "net_spin_moment_μB_per_formula_unit": 5.74}, "without_it_on_the_same_k_points": {"sizes_of_spin_moments_μB": {"Ni": {"from": 0.9, "to": 1.0}, "Pt": 0.27}, "net_spin_moment_μB_per_formula_unit": 5.88}, "list_of_orders": [{"order": "parallel spins", "energy_meV_per_magnetic_atom": 0}, {"order": "spins opposed in none of the Ni2–Ni3 pairs at 2.71 Å, none of the Ni1–Ni3 pairs at 2.73 Å, half of the Ni2–Ni3 pairs at 3.55 Å and none of the Ni2–Ni2 pairs at 4.04 Å", "energy_meV_per_magnetic_atom": 19.3}, {"order": "spins opposed in none of the Ni2–Ni3 pairs at 2.71 Å, none of the Ni1–Ni3 pairs at 2.73 Å, half of the Ni2–Ni3 pairs at 3.55 Å and all of the Ni2–Ni2 pairs at 4.04 Å", "energy_meV_per_magnetic_atom": 21}, {"order": "spins opposed in all of the Ni2–Ni3 pairs at 2.71 Å, all of the Ni1–Ni3 pairs at 2.73 Å, all of the Ni2–Ni3 pairs at 3.55 Å and none of the Ni2–Ni2 pairs at 4.04 Å", "energy_meV_per_magnetic_atom": 36}]}, "ground_state": {"method": "r²SCAN", "program": "dft", "energy_above_hull_meV_per_atom": 24}, "notes_on_the_results": {"notes": ["By their coarse meshes of k-points, the list's energies can be several meV off.", "The polarisation is averaged over about 0.1 eV, and is negative since it favours the minority spin.", "This is the lowest state found from 23 collinear starts. The list's distances and energies, per Ni, are from rougher runs with fewer k-points, on the structure relaxed from parallel spins. With the two compared states relaxed and with the full k-points, the best other state of short period (spins opposed in none of the Ni2–Ni3 pairs at 2.71 Å, none of Ni1–Ni3 at 2.73 Å, half of Ni2–Ni3 at 3.55 Å and all of Ni2–Ni2 at 4.04 Å) lies 21 meV per Ni higher. An order that turns over less often, as with two layers up and two down, or unevenly, as with one spin in four, lies closer to parallel spins, at +16.9 meV per Ni with the full k-points, but isn't counted as the best other state. The list leaves out further states, from +28 up."]}}